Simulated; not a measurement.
{"series": "A free film of wurtzite (P6₃mc) ZnO with (0001) faces, in a 2×2 cell, at its crystal's own lattice, with 2 × (F⁻ added on the polarisation's positive face and H⁺ added on its negative one) in the cell", "what_changes": "the thickness", "about": "These values are gathered from the members' own records, and the series may have further members that aren't given here. A pair of members is compared in the methods that have both. The methods disagree on it if two put it in opposite orders, each by more than any stated margin, and it's otherwise too close to tell if one is within that margin. Signs are counted likewise. A percentage is null where the mean size is within the margin. Agreement between methods doesn't show that they're right.", "quantities": [{"quantity": "the mean surface energy of its two faces, against free HF at 0 K, in J/m²", "methods_and_checks": ["Single points, in VASP unless another code is named, on r²SCAN+rVV10 structures that the learned potential PET-MAD searched, at 0 K with static nuclei. One-shot HSE06 is HSE06's energy and levels on r²SCAN+rVV10's orbitals, without self-consistency. It hasn't been checked against measurements. A search with twice the effort, from another seed, found a lower form, by over 0.02 J/m², in 3 of 34 films with an ending or moved ions that keep their phase. The largest gain was 0.09 J/m², or 8% of their mean surface energy. The records give the forms so found, but a film with no such start may have missed as much."], "members": [{"member": "2 layers", "note": "Its polar shift is only rough, and can be off by up to 40% of the crystal's. It's taken from its middle cations' bonded anions alone, as the film is too thin or too rearranged for their whole cages.", "r²SCAN+rVV10": 0.416, "r²SCAN": 0.292, "PBEsol": 0.302, "LDA": 0.339, "one-shot HSE06": 0.244, "HSE06": 0.245}, {"member": "3 layers", "r²SCAN+rVV10": 0.448, "r²SCAN": 0.316, "PBEsol": 0.324, "LDA": 0.362, "one-shot HSE06": 0.269, "HSE06": 0.269}, {"member": "4 layers", "r²SCAN+rVV10": 0.453, "r²SCAN": 0.317, "PBEsol": 0.325, "LDA": 0.366, "one-shot HSE06": 0.268}, {"member": "6 layers", "note": "The bare film that its change counts from is only metastable, 0.14 J/m² over one that has left the phase, in r²SCAN+rVV10.", "r²SCAN+rVV10": 0.455, "r²SCAN": 0.317, "PBEsol": 0.325, "LDA": 0.37, "one-shot HSE06": 0.268}, {"member": "10 layers", "r²SCAN+rVV10": 0.457, "r²SCAN": 0.315, "PBEsol": 0.324, "LDA": 0.377, "one-shot HSE06": 0.265}], "agreement": {"margin": 0.02, "all methods": {"on_each_member's_sign": {"agree": 5, "disagree": 0}, "on_each_pair's_order": {"agree": 4, "disagree": 0, "too_close_to_tell": 6}}, "r²SCAN against r²SCAN+rVV10": {"on_each_member's_sign": {"agree": 5, "disagree": 0}, "on_each_pair's_order": {"agree": 4, "disagree": 0, "too_close_to_tell": 6}, "mean_difference": -0.134, "mean_absolute_difference_as_percent_of_the_mean_size": 30.1, "mean_absolute_difference_in_changes_between_members_as_percent_of_their_mean_size": null}, "PBEsol against r²SCAN+rVV10": {"on_each_member's_sign": {"agree": 5, "disagree": 0}, "on_each_pair's_order": {"agree": 4, "disagree": 0, "too_close_to_tell": 6}, "mean_difference": -0.126, "mean_absolute_difference_as_percent_of_the_mean_size": 28.2, "mean_absolute_difference_in_changes_between_members_as_percent_of_their_mean_size": null}, "LDA against r²SCAN+rVV10": {"on_each_member's_sign": {"agree": 5, "disagree": 0}, "on_each_pair's_order": {"agree": 4, "disagree": 0, "too_close_to_tell": 6}, "mean_difference": -0.083, "mean_absolute_difference_as_percent_of_the_mean_size": 18.6, "mean_absolute_difference_in_changes_between_members_as_percent_of_their_mean_size": null}, "one-shot HSE06 against r²SCAN+rVV10": {"on_each_member's_sign": {"agree": 5, "disagree": 0}, "on_each_pair's_order": {"agree": 4, "disagree": 0, "too_close_to_tell": 6}, "mean_difference": -0.183, "mean_absolute_difference_as_percent_of_the_mean_size": 41.0, "mean_absolute_difference_in_changes_between_members_as_percent_of_their_mean_size": null}, "HSE06 against r²SCAN+rVV10": {"on_each_member's_sign": {"agree": 2, "disagree": 0}, "on_each_pair's_order": {"agree": 1, "disagree": 0}, "mean_difference": -0.175, "mean_absolute_difference_as_percent_of_the_mean_size": 40.5, "mean_absolute_difference_in_changes_between_members_as_percent_of_their_mean_size": 25.0}}}, {"quantity": "the film's energy over the compound's usual crystal, against free HF at 0 K, in meV per cation", "methods_and_checks": ["Single points, in VASP unless another code is named, on r²SCAN+rVV10 structures that the learned potential PET-MAD searched, at 0 K with static nuclei. One-shot HSE06 is HSE06's energy and levels on r²SCAN+rVV10's orbitals, without self-consistency. It hasn't been checked against measurements. A search with twice the effort, from another seed, found a lower form, by over 0.02 J/m², in 3 of 34 films with an ending or moved ions that keep their phase. The largest gain was 0.09 J/m², or 8% of their mean surface energy. The records give the forms so found, but a film with no such start may have missed as much."], "members": [{"member": "2 layers", "note": "Its polar shift is only rough, and can be off by up to 40% of the crystal's. It's taken from its middle cations' bonded anions alone, as the film is too thin or too rearranged for their whole cages.", "r²SCAN+rVV10": 234.7, "r²SCAN": 164.7, "PBEsol": 170.1, "LDA": 191.5, "one-shot HSE06": 137.7, "HSE06": 138.1}, {"member": "3 layers", "r²SCAN+rVV10": 168.5, "r²SCAN": 119.0, "PBEsol": 121.9, "LDA": 136.2, "one-shot HSE06": 101.0, "HSE06": 101.3}, {"member": "4 layers", "r²SCAN+rVV10": 127.7, "r²SCAN": 89.5, "PBEsol": 91.7, "LDA": 103.3, "one-shot HSE06": 75.7}, {"member": "6 layers", "note": "The bare film that its change counts from is only metastable, 0.14 J/m² over one that has left the phase, in r²SCAN+rVV10.", "r²SCAN+rVV10": 85.6, "r²SCAN": 59.6, "PBEsol": 61.1, "LDA": 69.6, "one-shot HSE06": 50.4}, {"member": "10 layers", "r²SCAN+rVV10": 51.5, "r²SCAN": 35.6, "PBEsol": 36.5, "LDA": 42.6, "one-shot HSE06": 30.0}], "agreement": {"margin": 3.0, "all methods": {"on_each_member's_sign": {"agree": 5, "disagree": 0}, "on_each_pair's_order": {"agree": 10, "disagree": 0}}, "r²SCAN against r²SCAN+rVV10": {"on_each_member's_sign": {"agree": 5, "disagree": 0}, "on_each_pair's_order": {"agree": 10, "disagree": 0}, "mean_difference": -39.9, "mean_absolute_difference_as_percent_of_the_mean_size": 29.9, "mean_absolute_difference_in_changes_between_members_as_percent_of_their_mean_size": 29.3}, "PBEsol against r²SCAN+rVV10": {"on_each_member's_sign": {"agree": 5, "disagree": 0}, "on_each_pair's_order": {"agree": 10, "disagree": 0}, "mean_difference": -37.3, "mean_absolute_difference_as_percent_of_the_mean_size": 27.9, "mean_absolute_difference_in_changes_between_members_as_percent_of_their_mean_size": 27.0}, "LDA against r²SCAN+rVV10": {"on_each_member's_sign": {"agree": 5, "disagree": 0}, "on_each_pair's_order": {"agree": 10, "disagree": 0}, "mean_difference": -25.0, "mean_absolute_difference_as_percent_of_the_mean_size": 18.7, "mean_absolute_difference_in_changes_between_members_as_percent_of_their_mean_size": 18.9}, "one-shot HSE06 against r²SCAN+rVV10": {"on_each_member's_sign": {"agree": 5, "disagree": 0}, "on_each_pair's_order": {"agree": 10, "disagree": 0}, "mean_difference": -54.6, "mean_absolute_difference_as_percent_of_the_mean_size": 40.9, "mean_absolute_difference_in_changes_between_members_as_percent_of_their_mean_size": 40.8}, "HSE06 against r²SCAN+rVV10": {"on_each_member's_sign": {"agree": 2, "disagree": 0}, "on_each_pair's_order": {"agree": 1, "disagree": 0}, "mean_difference": -81.9, "mean_absolute_difference_as_percent_of_the_mean_size": 40.6, "mean_absolute_difference_in_changes_between_members_as_percent_of_their_mean_size": 44.4}}}, {"quantity": "the film's gap, in eV", "methods_and_checks": ["Single points, in VASP unless another code is named, on r²SCAN+rVV10 structures that the learned potential PET-MAD searched, at 0 K with static nuclei. One-shot HSE06 is HSE06's energy and levels on r²SCAN+rVV10's orbitals, without self-consistency. The crystals' ionisation energies in HSE06, one-shot or self-consistent, against 9 from photoemission on oxides and GaN: 7% off on average (our mark is 10%), and 3 are too large in size; the changes between them are 71% off (mark 50%), and 24 of 27 go the right way. This missed our marks. A search with twice the effort, from another seed, found a lower form, by over 0.02 J/m², in 3 of 34 films with an ending or moved ions that keep their phase. The largest gain was 0.09 J/m², or 8% of their mean surface energy. The records give the forms so found, but a film with no such start may have missed as much. With hydrogen on the faces, the levels depend on which of several nearly tied arrangements is lowest. In 33 of our first 94 watered films with several forms, those within 0.1 eV of each other differed by over 0.5 eV in the vacuum's step, and by up to 1.9 eV, or 30% of an ionisation energy. One-shot gaps are wider than self-consistent ones by 10% in TiO2, 32% in CeO2, and within 5% of them in our other compounds that had both."], "members": [{"member": "2 layers", "note": "Its polar shift is only rough, and can be off by up to 40% of the crystal's. It's taken from its middle cations' bonded anions alone, as the film is too thin or too rearranged for their whole cages.", "r²SCAN+rVV10": 2.02, "one-shot HSE06": 3.38, "HSE06": 3.26}, {"member": "3 layers", "r²SCAN+rVV10": 1.76, "one-shot HSE06": 3.12, "HSE06": 3.03}, {"member": "4 layers", "r²SCAN+rVV10": 1.62, "one-shot HSE06": 2.97}, {"member": "6 layers", "note": "The bare film that its change counts from is only metastable, 0.14 J/m² over one that has left the phase, in r²SCAN+rVV10.", "r²SCAN+rVV10": 1.34, "one-shot HSE06": 2.7}, {"member": "10 layers", "r²SCAN+rVV10": 0.92, "one-shot HSE06": 2.26}], "agreement": {"margin": 0.05, "all methods": {"on_each_member's_sign": {"agree": 5, "disagree": 0}, "on_each_pair's_order": {"agree": 10, "disagree": 0}}, "one-shot HSE06 against r²SCAN+rVV10": {"on_each_member's_sign": {"agree": 5, "disagree": 0}, "on_each_pair's_order": {"agree": 10, "disagree": 0}, "mean_difference": 1.35, "mean_absolute_difference_as_percent_of_the_mean_size": 88.4, "mean_absolute_difference_in_changes_between_members_as_percent_of_their_mean_size": 1.9}, "HSE06 against r²SCAN+rVV10": {"on_each_member's_sign": {"agree": 2, "disagree": 0}, "on_each_pair's_order": {"agree": 1, "disagree": 0}, "mean_difference": 1.25, "mean_absolute_difference_as_percent_of_the_mean_size": 66.4, "mean_absolute_difference_in_changes_between_members_as_percent_of_their_mean_size": 11.5}}}, {"quantity": "the crystal's ionisation energy through the film's faces, as their mean, in eV", "methods_and_checks": ["Single points, in VASP unless another code is named, on r²SCAN+rVV10 structures that the learned potential PET-MAD searched, at 0 K with static nuclei. One-shot HSE06 is HSE06's energy and levels on r²SCAN+rVV10's orbitals, without self-consistency. The crystals' ionisation energies in HSE06, one-shot or self-consistent, against 9 from photoemission on oxides and GaN: 7% off on average (our mark is 10%), and 3 are too large in size; the changes between them are 71% off (mark 50%), and 24 of 27 go the right way. This missed our marks. A search with twice the effort, from another seed, found a lower form, by over 0.02 J/m², in 3 of 34 films with an ending or moved ions that keep their phase. The largest gain was 0.09 J/m², or 8% of their mean surface energy. The records give the forms so found, but a film with no such start may have missed as much. With hydrogen on the faces, the levels depend on which of several nearly tied arrangements is lowest. In 33 of our first 94 watered films with several forms, those within 0.1 eV of each other differed by over 0.5 eV in the vacuum's step, and by up to 1.9 eV, or 30% of an ionisation energy. One-shot gaps are wider than self-consistent ones by 10% in TiO2, 32% in CeO2, and within 5% of them in our other compounds that had both."], "members": [{"member": "2 layers", "note": "Its polar shift is only rough, and can be off by up to 40% of the crystal's. It's taken from its middle cations' bonded anions alone, as the film is too thin or too rearranged for their whole cages.", "r²SCAN+rVV10": 6.0, "one-shot HSE06": 7.06, "HSE06": 6.86}, {"member": "3 layers", "r²SCAN+rVV10": 5.88, "one-shot HSE06": 6.94, "HSE06": 6.72}, {"member": "4 layers", "r²SCAN+rVV10": 5.89, "one-shot HSE06": 6.95}, {"member": "6 layers", "note": "The bare film that its change counts from is only metastable, 0.14 J/m² over one that has left the phase, in r²SCAN+rVV10.", "r²SCAN+rVV10": 5.88, "one-shot HSE06": 6.94}, {"member": "10 layers", "r²SCAN+rVV10": 5.9, "one-shot HSE06": 6.96}], "agreement": {"margin": 0.05, "all methods": {"on_each_member's_sign": {"agree": 5, "disagree": 0}, "on_each_pair's_order": {"agree": 4, "disagree": 0, "too_close_to_tell": 6}}, "one-shot HSE06 against r²SCAN+rVV10": {"on_each_member's_sign": {"agree": 5, "disagree": 0}, "on_each_pair's_order": {"agree": 4, "disagree": 0, "too_close_to_tell": 6}, "mean_difference": 1.06, "mean_absolute_difference_as_percent_of_the_mean_size": 17.9, "mean_absolute_difference_in_changes_between_members_as_percent_of_their_mean_size": 0.0}, "HSE06 against r²SCAN+rVV10": {"on_each_member's_sign": {"agree": 2, "disagree": 0}, "on_each_pair's_order": {"agree": 1, "disagree": 0}, "mean_difference": 0.85, "mean_absolute_difference_as_percent_of_the_mean_size": 14.3, "mean_absolute_difference_in_changes_between_members_as_percent_of_their_mean_size": 16.7}}}, {"quantity": "the mean surface stress, in N/m", "methods_and_checks": ["Single points, in VASP unless another code is named, on r²SCAN+rVV10 structures that the learned potential PET-MAD searched, at 0 K with static nuclei. One-shot HSE06 is HSE06's energy and levels on r²SCAN+rVV10's orbitals, without self-consistency. It hasn't been checked against measurements. A search with twice the effort, from another seed, found a lower form, by over 0.02 J/m², in 3 of 34 films with an ending or moved ions that keep their phase. The largest gain was 0.09 J/m², or 8% of their mean surface energy. The records give the forms so found, but a film with no such start may have missed as much."], "members": [{"member": "2 layers", "note": "Its polar shift is only rough, and can be off by up to 40% of the crystal's. It's taken from its middle cations' bonded anions alone, as the film is too thin or too rearranged for their whole cages.", "r²SCAN+rVV10": 0.79}, {"member": "3 layers", "r²SCAN+rVV10": 0.75}, {"member": "4 layers", "r²SCAN+rVV10": 0.86}, {"member": "6 layers", "note": "The bare film that its change counts from is only metastable, 0.14 J/m² over one that has left the phase, in r²SCAN+rVV10.", "r²SCAN+rVV10": 1.0}, {"member": "10 layers", "r²SCAN+rVV10": 1.33}]}, {"quantity": "the vacuum's level beside the polarisation's negative face, over that beside its positive one, in eV", "methods_and_checks": ["Single points, in VASP unless another code is named, on r²SCAN+rVV10 structures that the learned potential PET-MAD searched, at 0 K with static nuclei. One-shot HSE06 is HSE06's energy and levels on r²SCAN+rVV10's orbitals, without self-consistency. It hasn't been checked against measurements. A search with twice the effort, from another seed, found a lower form, by over 0.02 J/m², in 3 of 34 films with an ending or moved ions that keep their phase. The largest gain was 0.09 J/m², or 8% of their mean surface energy. The records give the forms so found, but a film with no such start may have missed as much. With hydrogen on the faces, the levels depend on which of several nearly tied arrangements is lowest. In 33 of our first 94 watered films with several forms, those within 0.1 eV of each other differed by over 0.5 eV in the vacuum's step, and by up to 1.9 eV, or 30% of an ionisation energy."], "members": [{"member": "2 layers", "note": "Its polar shift is only rough, and can be off by up to 40% of the crystal's. It's taken from its middle cations' bonded anions alone, as the film is too thin or too rearranged for their whole cages.", "r²SCAN+rVV10": -1.64, "r²SCAN": -1.64, "PBEsol": -1.71, "LDA": -1.77}, {"member": "3 layers", "r²SCAN+rVV10": -1.77, "r²SCAN": -1.77, "PBEsol": -1.84, "LDA": -1.9}, {"member": "4 layers", "r²SCAN+rVV10": -1.87, "r²SCAN": -1.87, "PBEsol": -1.94, "LDA": -2.0}, {"member": "6 layers", "note": "The bare film that its change counts from is only metastable, 0.14 J/m² over one that has left the phase, in r²SCAN+rVV10.", "r²SCAN+rVV10": -2.09, "r²SCAN": -2.1, "PBEsol": -2.14, "LDA": -2.19}, {"member": "10 layers", "r²SCAN+rVV10": -2.48, "r²SCAN": -2.5, "PBEsol": -2.47, "LDA": -2.52}], "agreement": {"margin": 0.05, "all methods": {"on_each_member's_sign": {"agree": 5, "disagree": 0}, "on_each_pair's_order": {"agree": 10, "disagree": 0}}, "r²SCAN against r²SCAN+rVV10": {"on_each_member's_sign": {"agree": 5, "disagree": 0}, "on_each_pair's_order": {"agree": 10, "disagree": 0}, "mean_difference": -0.006, "mean_absolute_difference_as_percent_of_the_mean_size": 0.3, "mean_absolute_difference_in_changes_between_members_as_percent_of_their_mean_size": 2.5}, "PBEsol against r²SCAN+rVV10": {"on_each_member's_sign": {"agree": 5, "disagree": 0}, "on_each_pair's_order": {"agree": 10, "disagree": 0}, "mean_difference": -0.05, "mean_absolute_difference_as_percent_of_the_mean_size": 2.7, "mean_absolute_difference_in_changes_between_members_as_percent_of_their_mean_size": 9.0}, "LDA against r²SCAN+rVV10": {"on_each_member's_sign": {"agree": 5, "disagree": 0}, "on_each_pair's_order": {"agree": 10, "disagree": 0}, "mean_difference": -0.106, "mean_absolute_difference_as_percent_of_the_mean_size": 5.4, "mean_absolute_difference_in_changes_between_members_as_percent_of_their_mean_size": 10.5}}}, {"quantity": "the polar shift in the film's middle, as a percentage of the crystal's", "methods_and_checks": ["Single points, in VASP unless another code is named, on r²SCAN+rVV10 structures that the learned potential PET-MAD searched, at 0 K with static nuclei. One-shot HSE06 is HSE06's energy and levels on r²SCAN+rVV10's orbitals, without self-consistency. It hasn't been checked against measurements. A search with twice the effort, from another seed, found a lower form, by over 0.02 J/m², in 3 of 34 films with an ending or moved ions that keep their phase. The largest gain was 0.09 J/m², or 8% of their mean surface energy. The records give the forms so found, but a film with no such start may have missed as much. With hydrogen on the faces, the levels depend on which of several nearly tied arrangements is lowest. In 33 of our first 94 watered films with several forms, those within 0.1 eV of each other differed by over 0.5 eV in the vacuum's step, and by up to 1.9 eV, or 30% of an ionisation energy."], "members": [{"member": "2 layers", "note": "Its polar shift is only rough, and can be off by up to 40% of the crystal's. It's taken from its middle cations' bonded anions alone, as the film is too thin or too rearranged for their whole cages."}, {"member": "3 layers", "r²SCAN+rVV10": 102.0}, {"member": "4 layers", "r²SCAN+rVV10": 103.0}, {"member": "6 layers", "note": "The bare film that its change counts from is only metastable, 0.14 J/m² over one that has left the phase, in r²SCAN+rVV10.", "r²SCAN+rVV10": 103.0}, {"member": "10 layers", "r²SCAN+rVV10": 103.0}]}, {"quantity": "the energy of the change from the bare film, against free HF at 0 K, in eV for each pair of charges", "methods_and_checks": ["Single points, in VASP unless another code is named, on r²SCAN+rVV10 structures that the learned potential PET-MAD searched, at 0 K with static nuclei. One-shot HSE06 is HSE06's energy and levels on r²SCAN+rVV10's orbitals, without self-consistency. It hasn't been checked against measurements. A search with twice the effort, from another seed, found a lower form, by over 0.02 J/m², in 3 of 34 films with an ending or moved ions that keep their phase. The largest gain was 0.09 J/m², or 8% of their mean surface energy. The records give the forms so found, but a film with no such start may have missed as much."], "members": [{"member": "6 layers", "note": "The bare film that its change counts from is only metastable, 0.14 J/m² over one that has left the phase, in r²SCAN+rVV10.", "r²SCAN+rVV10": -3.467, "r²SCAN": -3.462, "PBEsol": -3.004, "LDA": -2.917}, {"member": "10 layers", "r²SCAN+rVV10": -3.832, "r²SCAN": -3.82, "PBEsol": -3.331, "LDA": -3.356}], "agreement": {"margin": 0.03, "all methods": {"on_each_member's_sign": {"agree": 2, "disagree": 0}, "on_each_pair's_order": {"agree": 1, "disagree": 0}}, "r²SCAN against r²SCAN+rVV10": {"on_each_member's_sign": {"agree": 2, "disagree": 0}, "on_each_pair's_order": {"agree": 1, "disagree": 0}, "mean_difference": 0.0085, "mean_absolute_difference_as_percent_of_the_mean_size": 0.2, "mean_absolute_difference_in_changes_between_members_as_percent_of_their_mean_size": 1.9}, "PBEsol against r²SCAN+rVV10": {"on_each_member's_sign": {"agree": 2, "disagree": 0}, "on_each_pair's_order": {"agree": 1, "disagree": 0}, "mean_difference": 0.482, "mean_absolute_difference_as_percent_of_the_mean_size": 13.2, "mean_absolute_difference_in_changes_between_members_as_percent_of_their_mean_size": 10.4}, "LDA against r²SCAN+rVV10": {"on_each_member's_sign": {"agree": 2, "disagree": 0}, "on_each_pair's_order": {"agree": 1, "disagree": 0}, "mean_difference": 0.513, "mean_absolute_difference_as_percent_of_the_mean_size": 14.1, "mean_absolute_difference_in_changes_between_members_as_percent_of_their_mean_size": 20.3}}}]}